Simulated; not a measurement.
{"formula": "ScPd4Sn", "space_group": "C2/m", "property": "electric field gradients and quadrupole couplings", "method": {"name": "r²SCAN", "program": "our DFT code", "known_error": "In our tests on 74 crystals, 83 quadrupole couplings of various elements lay typically 10% from the measured ones, and within 25% four times in five, though small ones can be far off."}, "notes": ["The gradients are for atoms at rest. Vzz is the tensor's principal value of largest size. A coupling is the size of eQVzz/h, for the isotope's tabulated quadrupole moment Q (Stone, IAEA, INDC(NDS)-0833, 2021). A site's number counts its element's sites in the structure's order.", "Spin–orbit coupling is left out, which can move the gradients at and beside Sn. In our tests it moved some heavy elements' by next to nothing, and Bi's in Bi₂Se₃ by over half."], "caution": "Some of these results are doubtful; see the notes after them.", "structure": {"cell": {"a": 4.69, "b": 8.999, "c": 4.735, "beta": 97.8}, "sites": [["Sc", "2a", 0, 0, 0], ["Pd", "4g", 0, 0.3385, 0], ["Pd", "4h", 0, 0.1622, 0.5], ["Sn", "2d", 0, 0.5, 0.5]], "relaxed_in": "r²SCAN", "starting_structure": "a calculated one from the Alexandria database"}, "values": {"sites": {"Sc": {"Vzz_1e21_V_per_m2": -0.34, "asymmetry": 0.38, "Vzz_axis": "at 46° to its shortest bond (to Pd)", "isotope": "45Sc", "quadrupole_coupling_size_MHz": 1.79, "highest_NQR_line_MHz": 0.378}, "Pd1": {"Vzz_1e21_V_per_m2": 4.54, "asymmetry": 0.05, "isotope": "105Pd", "quadrupole_coupling_size_MHz": 72.4, "highest_NQR_line_MHz": 21.7}, "Pd2": {"Vzz_1e21_V_per_m2": 4.1, "asymmetry": 0.3, "isotope": "105Pd", "quadrupole_coupling_size_MHz": 65.5, "highest_NQR_line_MHz": 19.3}, "Sn": {"Vzz_1e21_V_per_m2": 4.66, "asymmetry": 0.48}}}, "ground_state": {"method": "r²SCAN", "program": "our DFT code", "energy_above_hull_meV_per_atom": 49, "magnetic_order": "none"}, "notes_on_the_results": {"notes": ["The gradient at Pd1 and Pd2 is what is left of large parts that cancel. In our repeats of gradients over 0.3 × 10²¹ V/m² that passed our other checks, our DFT code's and VASP's sizes differed by over a quarter at 3 of 36 sites of Pd and 12 of 55 of Pt.", "At Pd1, Pd2 and Sn, a coarser mesh of k-points may change the gradient by up to a quarter, or by 0.04 × 10²¹ V/m² where it is small."]}, "run_times": {"this_property": ["Our DFT code, r²SCAN single point with electric field gradients, 2 runs (6 atoms): 18 s (2,058 k-points) and 28 s (4,200 k-points) on 16 vCPUs (AMD EPYC)."]}}